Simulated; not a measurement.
{"formula": "LaTiTeO6", "space_group": "P-31c", "property": "relaxed structure and formation energy", "method": {"name": "r²SCAN", "program": "dft", "known_error": "On oxides and halides in our tests, it missed measured formation enthalpies by 0.07 eV per atom and volumes by 1% on average. Its competing phases and elements may have used any of our builds. Put on one zero, their energies agreed within 0.13 meV per atom in nine of ten, but about one magnetic run in fifty ended in another state."}, "notes": ["A learned potential took the relaxation's first steps, and DFT finished it. No distortion of lower symmetry was looked for, except any that an order of spins or orbitals brings, so the crystal may be unstable against one.", "The values with spin–orbit coupling rest on a further run, with no atom moved and the spins started along c. All the others leave it out.", "The hull is built from a list of measured and predicted phases of these elements, in the same method. Most of those were relaxed by a learned potential and then loosely by DFT, which in a few left the potential's cell as it was.", "In our tests the cohesive energies of 22 transition metals missed by 0.4 eV per atom on average, and a compound carries its elements' errors in proportion.", "Without a U, r²SCAN can turn an insulating oxide or halide with moments into a metal.", "r²SCAN can give a metal moments that are too large, or that the real one lacks, and can choose the wrong order."], "caution": "Some of these results are doubtful; see the notes after them.", "values": {"formation_energy_eV_per_atom": -2.548, "energy_above_hull_meV_per_atom": 113, "cohesive_energy_eV_per_atom": 5.65, "band_gap_eV": 0.0, "states_at_fermi_level_per_eV_per_atom": 0.18, "unenhanced_sommerfeld_coefficient_mJ_per_K2_per_mol_of_atoms": 0.43, "density_g_per_cm3": 5.44, "volume_Å3_per_atom": 13.92, "magnetic_order": "antiferromagnetic", "kind_of_order_is_decided_in_this_method": true, "net_moment_μB_per_formula_unit": 0.0, "formation_energy_with_spin_orbit_eV_per_atom": -2.54, "band_gap_with_spin_orbit_eV": 0.0, "states_at_fermi_level_with_spin_orbit_per_eV_per_atom": 0.18, "dimensions_of_bonding": 3, "is_polar": false, "nearest_neighbours_Å": {"Ti–O": 1.98, "Te–O": 2.01, "La–O": 2.46}, "neighbours": {"La": "6 O at 2.46 Å [LaO₆ octahedron]", "Ti": "6 O at 1.98 Å [TiO₆ octahedron, angles 81 to 95°]", "Te": "6 O at 2.01 Å [TeO₆ octahedron, angles 80 to 95°]", "O": "1 Ti at 1.98 Å, 1 Te at 2.01 Å (Ti–O–Te 100°) and 1 La at 2.46 Å"}, "lowest_mixture_of_other_formulas": [{"formula": "La2TeO6", "space_group": "P2_12_12_1", "share_of_atoms": 0.5, "formation_energy_eV_per_atom": -2.741, "structure_is_from": "the Materials Project"}, {"formula": "TiO2", "space_group": "I4_1/amd", "share_of_atoms": 0.278, "formation_energy_eV_per_atom": -3.326, "structure_is_from": "the Materials Project"}, {"formula": "TiTe3O8", "space_group": "Ia-3", "share_of_atoms": 0.222, "formation_energy_eV_per_atom": -1.645, "structure_is_from": "the Materials Project"}], "energy_above_that_mixture_meV_per_atom": 113}, "structure": {"cell": {"a": 5.292, "c": 10.328}, "sites": [["La", "2b", 0, 0, 0], ["Ti", "2c", "1/3", "2/3", 0.25], ["Te", "2d", "2/3", "1/3", 0.25], ["O", "12i", 0.0041, 0.3729, 0.1441]], "relaxed_in": "r²SCAN", "before_relaxation": {"source": "a calculated one from the Alexandria database", "space_group": "P-31c", "cell": {"a": 5.342, "c": 10.365}, "sites": [["La", "2b", 0, 0, 0], ["Ti", "2c", "1/3", "2/3", 0.25], ["Te", "2d", "2/3", "1/3", 0.25], ["O", "12i", 0.0068, 0.375, 0.1426]]}}, "notes_on_the_results": {"notes": ["The states at the Fermi level are averaged over about 0.1 eV. Its bands overlap so little that this average may be what gives it most of them, so they and the Sommerfeld coefficient are only rough.", "Through its 6 O, La shares corners with 6 Ti and 6 Te. Through its 6 O, Ti shares edges with 3 Te, and corners with 6 La. Through its 6 O, Te shares edges with 3 Ti, and corners with 6 La.", "The formation energy is relative to double hcp La, ω-Ti (lower in r²SCAN than its usual form), trigonal Te and O₂ molecules.", "The TiO₂ in the mixture lies 14 meV per atom below its usual form, which is in space group P4_2/mnm (COD 9001681).", "Another structure of this formula, one from the Materials Project in space group P312, is level with the crystal, and has nearly the same volume.", "Any gap is under 0.05 eV, as the valence and conduction bands touch or nearly do.", "With spin–orbit coupling it has no gap, as the valence and conduction bands touch. Without it there is none, as they touch."]}, "run_times": {"relaxation_and_ground_state": ["The learned potential PET-MAD, first guess at the structure, which DFT may not use (18 atoms): 12 s on 4 vCPUs (Intel Xeon).", "r²SCAN single point, 8 runs (18 atoms): from 6 s to 15 s (both of those: 75 k-points, spin-polarised, light settings) on 4 vCPUs (AMD EPYC), summing to 73 s.", "r²SCAN single point, 12 runs (spin-polarised): from 4 s (18 atoms, 75 k-points, light settings) to 27 s (18 atoms, 500 k-points) on 16 vCPUs, summing to 3.3 min.", "r²SCAN relaxation, 3 runs (18 atoms, spin-polarised): from 27 s (196 k-points, 6 steps) to 73 s (144 k-points, 9 steps) on 16 vCPUs (Intel Xeon), summing to 2.4 min.", "r²SCAN single point with band energies, 3 runs (18 atoms, 500 k-points, spin-polarised): from 27 s (bands at 15 k-points) to 72 s (bands at 376 k-points) on 16 vCPUs (Intel Xeon), summing to 2.4 min.", "r²SCAN single point with density of states (18 atoms, 75 k-points, 600-point k-mesh for the density of states, spin-polarised): 25 s on 16 vCPUs (AMD EPYC).", "r²SCAN+SOC single point with density of states (18 atoms, 75 k-points, 600-point k-mesh for the density of states): 46 s on 16 vCPUs (AMD EPYC).", "r²SCAN+SOC single point with band energies (18 atoms, 75 k-points, bands at 11 k-points): 24 s on 16 vCPUs (Intel Xeon).", "Together these used 2.7 vCPU-hours."]}}